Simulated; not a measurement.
{"formula": "AgAlSnS4", "space_group": "Imma", "property": "electric field gradients and quadrupole couplings", "method": {"name": "r²SCAN", "program": "dft", "known_error": "In our tests on 74 crystals, 83 quadrupole couplings of various elements lay typically 10% from the measured ones, and within 25% four times in five, though small ones can be far off."}, "notes": ["The gradients are for atoms at rest. Vzz is the tensor's principal value of largest size. A coupling is the size of eQVzz/h, for the isotope's tabulated quadrupole moment Q (Stone, IAEA, INDC(NDS)-0833, 2021). A site's number counts its element's sites in the structure's order.", "Spin–orbit coupling is left out, which can move the gradients at and beside Sn. In our tests it moved some heavy elements' by next to nothing, and Bi's in Bi₂Se₃ by over half.", "The remaining notes are on the crystal's structure and ground state.", "r²SCAN puts Cu's and Ag's filled d levels too high, so such a compound's gap is typically 0.6 to 1.1 eV too narrow, and can close."], "caution": "Some of these results are doubtful; see the notes after them.", "values": {"sites": {"Ag": {"Vzz_1e21_V_per_m2": -3.47, "asymmetry": 0.8}, "Al": {"Vzz_1e21_V_per_m2": -0.44, "asymmetry": 0.82, "Vzz_axis": "at 44° to its shortest bond (to S)", "isotope": "27Al", "quadrupole_coupling_size_MHz": 1.56, "highest_NQR_line_MHz": 0.424}, "Sn": {"Vzz_1e21_V_per_m2": -3.5, "asymmetry": 0.51}, "S1": {"Vzz_1e21_V_per_m2": 5.25, "asymmetry": 0.21, "isotope": "33S", "quadrupole_coupling_size_MHz": 8.81, "highest_NQR_line_MHz": 4.44}, "S2": {"Vzz_1e21_V_per_m2": -5.25, "asymmetry": 0.72, "isotope": "33S", "quadrupole_coupling_size_MHz": 8.81, "highest_NQR_line_MHz": 4.77}}}, "structure": {"cell": {"a": 7.29, "b": 7.561, "c": 10.482}, "sites": [["Ag", "4e", 0, 0.25, 0.6427], ["Al", "4c", 0.25, 0.25, 0.25], ["Sn", "4a", 0, 0, 0], ["S", "8h", 0, 0.0339, 0.243], ["S", "8i", 0.24, 0.25, 0.015]], "relaxed_in": "r²SCAN", "starting_structure": "a calculated one from the Alexandria database"}, "ground_state": {"method": "r²SCAN", "program": "dft", "energy_above_hull_meV_per_atom": 17, "magnetic_order": "none"}, "notes_on_the_results": {"notes": ["By Löwdin's projections, Al's p orbital along the axis of Vzz holds 0.57 electrons, and the two across it 0.56 each on average. These counts move charge from anions to cations, so they compare only between sites with like neighbours, and to about 0.03 electron. In our tests an imbalance of under 0.2 electron followed the gradient poorly.", "Where the asymmetry is near 1, Vzz's sign and axis say little."]}, "run_times": {"this_property": ["r²SCAN single point with electric field gradients (14 atoms, 5×5×5 k-mesh): 9 s on 4 vCPUs (AMD EPYC).", "r²SCAN single point (14 atoms, 5×5×5 k-mesh): 19 s on 4 vCPUs (AMD EPYC).", "Together these used 1.9 vCPU-minutes."]}}